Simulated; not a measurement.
{"formula": "GeNb3O6", "space_group": "P6_3/mcm", "property": "vacancy", "of": {"defect": "Nb vacancy", "site": ["Nb", "2a", 0, 0, 0.25], "charge": 0}, "method": {"name": "r²SCAN supercell, relaxed in a fixed cell", "program": "dft", "known_error": "In 25 pure metals the vacancy's energy was 0.3 eV from the measured one on average and up to 1.1 eV off; no alloy or metallic compound was checked, and of magnetic compounds only two oxides, whose O vacancies were 0.3 and 0.9 eV too high."}, "notes": ["It is in a supercell of 80 atoms that repeats every 10.2 Å.", "In the compound the chemical potential of Nb is at most its element's, and wherever it is lower, the vacancy costs less by as much.", "An element's sites are numbered in the order in which the structure lists them."], "caution": "Some of these results are doubtful; see the notes after them.", "structure": {"cell": {"a": 5.083, "c": 11.855}, "sites": [["Ge", "2b", 0, 0, 0], ["Nb", "2a", 0, 0, 0.25], ["Nb", "4c", "1/3", "2/3", 0.25], ["O", "12k", 0.3281, 0, 0.1448]], "relaxed_in": "r²SCAN", "starting_structure": "a guess, made by putting other elements into a known structure and scaling its cell"}, "values": {"formation_energy_with_its_atom_put_in_its_element_eV": 1.62, "the_same_with_no_atom_moved_eV": 6.04, "element_as": "bcc Nb (space group Im-3m)", "change_of_net_moment_muB": 0.0}, "ground_state": {"method": "r²SCAN", "program": "dft", "energy_above_hull_meV_per_atom": 294, "magnetic_order": "none"}, "notes_on_the_results": {"notes": ["Another defect let the crystal relax to a form that is 14 meV per atom lower, so the crystal is unstable at 0 K.", "Of the sites that DFT relaxed, the cheapest is Nb1.", "Relaxing moves the nearest atoms: 6 O by 0.06 Å outwards. Further out, 2 Ge move by 0.7 Å.", "The vacancy is set against the supercell relaxed without it, which lies 0.05 eV under the undistorted crystal. A learned potential (PET-OMat) finds the crystal itself ready to distort, as DFT does, so DFT started from the undistorted crystal. Other minima weren't looked for, and one may be lower. Also relaxed: Nb2, 1.30 eV higher (its largest move is Ge's 0.33 Å and its shortest new contact is Ge–O at 1.98 Å). That comparison is only on the relaxation's coarser k-points."]}, "run_times": {"this_property": ["The learned potential PET-OMat, relaxations of a supercell with a vacancy (79 atoms, 2 defect positions): 99 s on 16 vCPUs (AMD EPYC).", "r²SCAN relaxation in a fixed cell, 3 runs (3×3×3 k-mesh): from 55 s (79 atoms, 9 steps) to 65 s (80 atoms, 7 steps) on 16 vCPUs (AMD EPYC), summing to 3.0 min.", "r²SCAN single point, 8 runs: from 10 s (20 atoms, 720 k-points) to 3.8 min (80 atoms, 180 k-points) on 16 vCPUs (AMD EPYC), summing to 9.9 min.", "r²SCAN single point (20 atoms, 108 k-points): 7 s on 4 vCPUs (AMD EPYC).", "Together these used 3.9 vCPU-hours.", "Its runs, timed or not, include those on the perfect crystal, but not any shared ones behind its element's energy."]}}